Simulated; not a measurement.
{"formula": "Sr4Au2In5", "space_group": "P2/m", "property": "orbital make-up of the electronic states", "method": {"name": "r²SCAN, with Löwdin's projections of the states", "program": "our DFT code", "known_error": "In our tests on 61 crystals, our DFT code and VASP agreed within 0.05 eV on a centre and 1 point on a share nine times in ten, but another choice of orbitals often changes a share by 10 to 60% of itself, and typically moves a centre by 0.1 eV, or by 0.3 for an early metal's d and 0.7 for a metal's p."}, "notes": ["Our DFT code projects the states on free atoms' orbitals, made orthogonal by Löwdin's method, and our own script averages over energy, so counts and shares are approximate.", "A shell's centre is the mean energy of the middle 80% of its filled states, over all its element's atoms, and its marks are the means around their 10% and 90% points. Its count includes its share of the bonds, so a formally empty shell has one too.", "Energies are from the Fermi level, and states are counted down to −12 eV, or −17 for In 5s and In 5p. A shell may have gaps between its marks, so its centre is a mean and needn't be a level. Weight in a distant band can pull a mark far out, and the centre too.", "Densities of states are of both spins, and are converged to about 5%, except beside narrow peaks and in dips. Those at the Fermi level are averaged over about 0.1 eV, so beside a steep edge they take in its tail.", "The rest of the states lies in shells that aren't named, such as most elements' outer s, or in no orbital, as between the atoms. Most metals' empty p shells aren't projected on, so their neighbours' counts and shares take in part of that weight.", "The empty d shell of Sr is projected on for the shares, and not for the counts.", "The d shell of Sr is wide enough to take in part of the neighbours' states, so its weight at the Fermi level can be too high.", "These states are calculated without spin–orbit coupling, which would split Au 5d and In 5p."], "values": {"filled_shells": {"Au 5d": {"electrons_per_atom": 9.8, "centre_eV": -4.64, "lower_mark_eV": -5.4, "upper_mark_eV": -3.9}, "In 5s": {"electrons_per_atom": 1.4, "centre_eV": -5.16, "lower_mark_eV": -7.3, "upper_mark_eV": -2.1}, "In 5p": {"electrons_per_atom": 2.4, "centre_eV": -1.89, "lower_mark_eV": -5.5, "upper_mark_eV": -0.3}}, "states_at_the_fermi_level_per_eV_per_atom": 0.48, "mean_states_per_eV_per_atom_in_ranges_from_the_fermi_level": {"−1.5 to 0 eV": 0.53, "−0.3 to 0 eV": 0.53, "0 to 0.3 eV": 0.5, "0 to 1.5 eV": 0.5}, "shares_at_the_fermi_level_percent": {"In 5p": 54, "Sr 4d": 31, "In 5s": 4, "Au 5d": 2, "the rest": 10}, "states_at_the_fermi_level_per_eV_per_atom_of_its_element": {"Sr 4d": 0.41, "Au 5d": 0.043, "In 5s": 0.042, "In 5p": 0.57}}, "structure": {"cell": {"a": 8, "b": 3.963, "c": 10.308, "beta": 94.13}, "sites": [["Sr", "2m", 0.2495, 0, 0.552], ["Sr", "2m", 0.3336, 0, 0.1294], ["Au", "2n", 0.438, 0.5, 0.3634], ["In", "1b", 0, 0.5, 0], ["In", "2n", 0.0557, 0.5, 0.2941], ["In", "2n", 0.3013, 0.5, 0.8361]], "relaxed_in": "r²SCAN", "starting_structure": "a calculated one from the Alexandria database"}, "ground_state": {"method": "r²SCAN", "program": "our DFT code", "energy_above_hull_meV_per_atom": 115, "magnetic_order": "none"}, "notes_on_the_results": {"notes": ["Within 1.5 eV of the Fermi level the density of states, per eV and atom and averaged over about 0.1 eV, is highest (0.66) at −0.65 eV. Within 1.5 eV of the Fermi level it is lowest (0.35) at −1.45 eV."]}, "run_times": {"this_property": ["Our DFT code, r²SCAN single point with density of states, 2 runs (11 atoms, 180 k-points, 1,071-point k-mesh for the density of states): 80 to 93 s each on 16 vCPUs (Intel Xeon).", "Of these, the runs added for the analysis of the shells (methods run: r²SCAN) used 21 vCPU-minutes.", "Of these, the runs added for the analysis of the Fermi level (methods run: r²SCAN) used 25 vCPU-minutes.", "A calculation may also rest on runs that weren't added for it."]}}